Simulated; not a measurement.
{"formula": "VIr5Al4", "space_group": "P4/mmm", "property": "orbital make-up of the electronic states", "method": {"name": "r²SCAN, with Löwdin's projections of the states", "program": "our DFT code", "known_error": "In our tests on 61 crystals, our DFT code and VASP agreed within 0.05 eV on a centre and 1 point on a share nine times in ten, but another choice of orbitals often changes a share by 10 to 60% of itself, and typically moves a centre by 0.1 eV, or by 0.3 for an early metal's d and 0.7 for a metal's p."}, "notes": ["Our DFT code projects the states on free atoms' orbitals, made orthogonal by Löwdin's method, and our own script averages over energy, so counts and shares are approximate.", "A shell's centre is the mean energy of the middle 80% of its filled states, over all its element's atoms, and its marks are the means around their 10% and 90% points. Its count includes its share of the bonds, so a formally empty shell has one too.", "Energies are from the Fermi level, and states are counted down to −12 eV, or −17 for V 3d and Al 3p. A shell may have gaps between its marks, so its centre is a mean and needn't be a level. Weight in a distant band can pull a mark far out, and the centre too.", "Densities of states are of both spins, and are converged to about 5%, except beside narrow peaks and in dips. Those at the Fermi level are averaged over about 0.1 eV, so beside a steep edge they take in its tail.", "The rest of the states lies in shells that aren't named, such as most elements' outer s, or in no orbital, as between the atoms. Most metals' empty p shells aren't projected on, so their neighbours' counts and shares take in part of that weight.", "These states are calculated without spin–orbit coupling, which would split Ir 5d.", "The remaining notes are on the crystal's structure and ground state.", "r²SCAN can give a metal moments that are too large, or that the real one lacks, and can choose the wrong order."], "caution": "The crystal's structure or ground state is in some doubt; see the notes after the results.", "structure": {"cell": {"a": 2.924, "c": 15.806}, "sites": [["V", "1a", 0, 0, 0], ["Ir", "1d", 0.5, 0.5, 0.5], ["Ir", "2h", 0.5, 0.5, 0.1105], ["Ir", "2h", 0.5, 0.5, 0.3073], ["Al", "2g", 0, 0, 0.207], ["Al", "2g", 0, 0, 0.4026]], "relaxed_in": "r²SCAN", "starting_structure": "a calculated one from the Alexandria database"}, "values": {"filled_shells": {"V 3d": {"electrons_per_atom": 3.8, "centre_eV": -2.35, "lower_mark_eV": -5.0, "upper_mark_eV": -0.5}, "Ir 5d": {"electrons_per_atom": 8.1, "centre_eV": -3.84, "lower_mark_eV": -6.5, "upper_mark_eV": -1.8}, "Al 3p": {"electrons_per_atom": 2.2, "centre_eV": -5.42, "lower_mark_eV": -9.2, "upper_mark_eV": -1.9}}, "states_at_the_fermi_level_per_eV_per_atom": 0.21, "mean_states_per_eV_per_atom_in_ranges_from_the_fermi_level": {"−1.5 to 0 eV": 0.33, "−0.3 to 0 eV": 0.22, "0 to 0.3 eV": 0.31, "0 to 1.5 eV": 0.6}, "shares_at_the_fermi_level_percent": {"V 3d": 41, "Ir 5d": 41, "Al 3p": 9, "the rest": 9}, "states_at_the_fermi_level_per_eV_per_atom_of_its_element": {"V 3d": 0.86, "Ir 5d": 0.17, "Al 3p": 0.049}}, "ground_state": {"method": "r²SCAN", "program": "our DFT code", "energy_above_hull_meV_per_atom": 15, "magnetic_order": "antiferromagnetic"}, "notes_on_the_results": {"notes": ["Within 1.5 eV of the Fermi level the density of states, per eV and atom and averaged over about 0.1 eV, is highest (0.97) at +1.10 eV. Within 1.5 eV of the Fermi level it is lowest (0.20) at −0.10 eV.", "The remaining notes are on the crystal's structure and ground state.", "In its magnetic order, a distortion shifts atoms by up to 0.04 Å, which is averaged out in the structure that is given."]}, "run_times": {"this_property": ["Our DFT code, r²SCAN single point with density of states (40 atoms, 135 k-points, 640-point k-mesh for the density of states, spin-polarised): 6.3 min on 16 vCPUs (AMD EPYC)."]}}